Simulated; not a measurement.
{"material": "PbTiO₃/KNbO₃ on KNbO₃(001)", "family": "junctions of perovskite oxides", "design": {"substrate": "KNbO3", "face": "001", "first": "PbTiO3", "second": "KNbO3"}, "junction": "PbTiO₃/KNbO₃ on KNbO₃(001)", "structure": "perovskite", "substrate": "KNbO₃", "face": "(001)", "method": {"program": "dft", "version": "0.2.0 for most permittivities and relaxations of superlattices", "settings": "PAW at 520 eV. Each layer is relaxed in r²SCAN as a strained bulk crystal. Its band edges are those of a dielectric-dependent hybrid, which is PBE0 with its share of exact exchange set once to the inverse of the layer's electronic permittivity in r²SCAN. r²SCAN adds the shifts from a finer k-mesh and from spin–orbit coupling. The potentials at the atoms of an r²SCAN superlattice line up the two layers, whose middles are held while the interfaces relax, and the barriers are the mean of its two interfaces'."}, "check_against_measurements": {"summary": "The barrier for holes was compared with five measured junctions (Schafranek et al., 2011; Treske et al., 2015; Baniecki et al., 2017; Kim et al., 2019; Hoffmann et al., 2026), which are too few for a verdict. Two of the five are photoemission values that their authors think 0.3 and 0.4 eV too small, and two more junctions were left out since laboratories disagree. Its mean error was 0.58 eV in a value, more than the measured values' mean size of 0.34 eV, and 0.43 eV in a change between two junctions, which beats predicting no change (0.73 eV) only through one of the five. Two barriers calculated as 1.1 eV were measured as 0.16 and 0.30 eV, and one calculated as −0.54 eV as 0.15 eV. HSE06, which hadn't been chosen beforehand, did better on the same five, with 0.37 eV in a value and 0.16 eV in a change. The barrier for electrons did worse than predicting no change, with a mean error of 1.2 eV on six junctions, whose values were derived from valence offsets and gaps, or from tunnelling fits that their authors call underestimates (Kim et al., 2017 and 2019; Cho et al., 2021). Alloys and the gaps are unchecked.", "properties": {"barrier for holes": {"bar": "missed, with too few cases, an error in a change of 0.43 eV, against a bar of 0.35 and 0.73 for predicting no change, and an error in a value of 0.58 eV, against a bar of 0.17", "least_change_taken_as_resolved": "0.75 eV"}}, "failed": {"barrier for electrons": "an error in a change of 0.83 eV, against a bar of 0.13 and 0.27 for predicting no change"}}, "warnings": "An alloy is one small ordered cell, the interfaces are undoped, and the atoms don't vibrate. Whether a layer could be grown, or would relax its strain, separate or take another structure, is untested. Each bulk layer keeps a centre of inversion, so a ferroelectric is calculated unpolarised. The superlattice's free planes can polarise. In five junctions with a titanate, barring their moves in the plane changed the r²SCAN line-up by up to 0.05 eV. Relaxed in the DFT code's r²SCAN, eleven alloys' lattice constants lay from 0.1% below to 0.8% above the interpolated ones, so an alloy's strains can be out by that much. Two B cations in equal amounts are in rock-salt order, whose gap may be far from a random alloy's. The layers share an AO plane at one interface and a BO₂ plane at the other, and the barriers are the mean of the two. Those planes leave no charge even where the cations' valences differ, so any electron gas is left out.", "definitions": "The barrier for electrons is the second layer's conduction edge less the first's, and that for holes is the first's valence edge less the second's. Of the four methods, the last is the result, and the only one that the check against measurements speaks of. The substrate only sets the lattice in the plane. Strain is positive under tension, against a lattice that in an alloy is interpolated linearly between calculated ones.", "barriers_from_the_first_layer_into_the_second_eV": {"r²SCAN": {"electrons": -0.431, "holes": 0.624}, "HSE06": {"electrons": -0.675, "holes": 0.931}, "dielectric-dependent hybrid": {"electrons": -0.465, "holes": 1.013}, "that hybrid with spin–orbit coupling": {"electrons": -0.469, "holes": 1.0}}, "calculated_alignment": "staggered (type II)", "layers": [{"material": "PbTiO₃", "is_an_ordered_model_of_an_alloy": false, "strains_along_the_cell_vectors_in_the_plane_percent": [1.58, 1.58], "principal_strains_in_the_plane_percent": [1.58, 1.58], "strain_along_the_growth_percent": -1.33, "mean_bonds_A": {"Ti–O": 1.983}, "mean_B_O_B_angles_degrees": {"in the plane": 173.4, "across the plane": 171.2}, "electronic_permittivity_r2scan": 7.62, "share_of_exact_exchange": 0.131, "orbitals_of_the_edges_r2scan": {"valence": {"O 2p": 0.74, "Pb 6s": 0.258}, "conduction": {"Ti 3d": 0.997}}, "gap_eV": {"r²SCAN": 1.754, "HSE06": 2.573, "dielectric-dependent hybrid": 2.387, "that hybrid with spin–orbit coupling": 2.359}, "structure_before_relaxing_A": {"symbols": ["O", "O", "O", "O", "O", "O", "O", "O", "O", "O", "O", "O", "Ti", "Ti", "Ti", "Ti", "Pb", "Pb", "Pb", "Pb"], "cell": [[5.652, 0.0, 0.0], [0.0, 5.652, 0.0], [0.0, 0.0, 7.795259]], "positions": [[1.2717, 1.5543, -0.194874], [4.0977, 1.2717, 0.194874], [1.5543, 4.3803, -0.194874], [4.3803, 4.0977, 0.194874], [0.282611, 0.0, 1.948815], [2.543389, 2.826, 1.948815], [1.2717, 1.5543, 4.092503], [4.0977, 1.2717, 3.702756], [1.5543, 4.3803, 4.092503], [4.3803, 4.0977, 3.702756], [-0.282611, 0.0, 5.846444], [3.108611, 2.826, 5.846444], [0.0, 0.0, 0.0], [2.826, 2.826, 0.0], [0.0, 0.0, 3.897629], [2.826, 2.826, 3.897629], [2.826, 0.0, 1.948815], [0.0, 2.826, 1.948815], [2.826, 0.0, 5.846444], [0.0, 2.826, 5.846444]]}, "structure_after_relaxing_A": {"symbols": ["O", "O", "O", "O", "O", "O", "O", "O", "O", "O", "O", "O", "Ti", "Ti", "Ti", "Ti", "Pb", "Pb", "Pb", "Pb"], "cell": [[5.652, 0.0, 0.0], [0.0, 5.652, 0.0], [0.0, 0.0, 7.764643]], "positions": [[1.412213, 1.413779, 7.649883], [4.238213, 1.412221, 0.11476], [1.413787, 4.239779, 7.649883], [4.239787, 4.238221, 0.11476], [0.149241, -1.6e-05, 1.941161], [2.676759, 2.825984, 1.941161], [1.412213, 1.413779, 3.997082], [4.238213, 1.412221, 3.767561], [1.413787, 4.239779, 3.997082], [4.239787, 4.238221, 3.767561], [5.502759, 1.6e-05, 5.823482], [2.975241, 2.826016, 5.823482], [-0.0, -0.0, -0.0], [2.826, 2.826, -0.0], [0.0, -0.0, 3.882322], [2.826, 2.826, 3.882322], [2.847763, 0.00017, 1.941161], [-0.021763, 2.82617, 1.941161], [2.804237, -0.00017, 5.823482], [0.021763, 2.82583, 5.823482]]}}, {"material": "KNbO₃", "is_an_ordered_model_of_an_alloy": false, "strains_along_the_cell_vectors_in_the_plane_percent": [0.0, 0.0], "principal_strains_in_the_plane_percent": [0.0, 0.0], "strain_along_the_growth_percent": 0.0, "mean_bonds_A": {"Nb–O": 1.998}, "mean_B_O_B_angles_degrees": {"in the plane": 180.0, "across the plane": 180.0}, "electronic_permittivity_r2scan": 5.73, "share_of_exact_exchange": 0.174, "orbitals_of_the_edges_r2scan": {"valence": {"O 2p": 1.0}, "conduction": {"Nb 4d": 1.0}}, "gap_eV": {"r²SCAN": 1.947, "HSE06": 2.828, "dielectric-dependent hybrid": 2.934, "that hybrid with spin–orbit coupling": 2.889}, "structure_before_relaxing_A": {"symbols": ["O", "O", "O", "O", "O", "O", "O", "O", "O", "O", "O", "O", "Nb", "Nb", "Nb", "Nb", "K", "K", "K", "K"], "cell": [[5.652, 0.0, 0.0], [0.0, 5.652, 0.0], [0.0, 0.0, 7.992]], "positions": [[1.2717, 1.5543, -0.199828], [4.0977, 1.2717, 0.199828], [1.5543, 4.3803, -0.199828], [4.3803, 4.0977, 0.199828], [0.28256, 0.0, 1.998], [2.54344, 2.826, 1.998], [1.2717, 1.5543, 4.195828], [4.0977, 1.2717, 3.796172], [1.5543, 4.3803, 4.195828], [4.3803, 4.0977, 3.796172], [-0.28256, 0.0, 5.994], [3.10856, 2.826, 5.994], [0.0, 0.0, 0.0], [2.826, 2.826, 0.0], [0.0, 0.0, 3.996], [2.826, 2.826, 3.996], [2.826, 0.0, 1.998], [0.0, 2.826, 1.998], [2.826, 0.0, 5.994], [0.0, 2.826, 5.994]]}, "structure_after_relaxing_A": {"symbols": ["O", "O", "O", "O", "O", "O", "O", "O", "O", "O", "O", "O", "Nb", "Nb", "Nb", "Nb", "K", "K", "K", "K"], "cell": [[5.652, 0.0, 0.0], [0.0, 5.652, 0.0], [0.0, 0.0, 7.992261]], "positions": [[1.413109, 1.412932, 7.992041], [4.239109, 1.413068, 0.00022], [1.412891, 4.238932, 7.992041], [4.238891, 4.239068, 0.00022], [-0.000508, -0.000347, 1.998065], [2.826508, 2.825653, 1.998065], [1.413109, 1.412932, 3.99635], [4.239109, 1.413068, 3.99591], [1.412891, 4.238932, 3.99635], [4.238891, 4.239068, 3.99591], [5.652508, 0.000347, 5.994196], [2.825492, 2.826347, 5.994196], [0.0, -0.0, 0.0], [2.826, 2.826, 0.0], [0.0, -0.0, 3.99613], [2.826, 2.826, 3.99613], [2.825328, -0.000307, 1.998065], [0.000672, 2.825693, 1.998065], [2.826672, 0.000307, 5.994196], [-0.000672, 2.826307, 5.994196]]}}], "superlattice": {"thicknesses_A": {"KNbO₃": 22.0, "PbTiO₃": 25.2}, "atoms_held": [1, 3, 6, 8, 11, 14, 17, 20, 23, 26, 29, 31, 34, 36, 39, 42, 45, 48, 51, 53, 56, 59, 63, 66, 70, 73, 76, 79, 82, 85, 89, 92, 95, 98, 102, 105, 108, 111, 115, 118], "structure_before_relaxing_A": {"symbols": ["O", "O", "O", "O", "O", "O", "O", "O", "O", "O", "O", "O", "O", "O", "O", "O", "O", "O", "O", "O", "O", "O", "O", "O", "O", "O", "O", "O", "O", "O", "O", "O", "O", "Nb", "Nb", "Nb", "Nb", "Nb", "Nb", "Nb", "Nb", "Nb", "Nb", "Nb", "K", "K", "K", "K", "K", "K", "K", "K", "K", "K", "K", "O", "O", "O", "O", "O", "O", "O", "O", "O", "O", "O", "O", "O", "O", "O", "O", "O", "O", "O", "O", "O", "O", "O", "O", "O", "O", "O", "O", "O", "O", "O", "O", "O", "O", "O", "O", "O", "O", "O", "Ti", "Ti", "Ti", "Ti", "Ti", "Ti", "Ti", "Ti", "Ti", "Ti", "Ti", "Ti", "Ti", "Pb", "Pb", "Pb", "Pb", "Pb", "Pb", "Pb", "Pb", "Pb", "Pb", "Pb", "Pb", "Pb"], "cell": [[5.652, 0.0, 0.0], [0.0, 5.652, 0.0], [0.0, 0.0, 47.213808]], "positions": [[1.413109, 1.412932, 47.213588], [1.413109, 1.412932, 7.992041], [1.413109, 1.412932, 15.984302], [4.239109, 1.413068, 7.992481], [4.239109, 1.413068, 15.984742], [1.412891, 4.238932, 47.213588], [1.412891, 4.238932, 7.992041], [1.412891, 4.238932, 15.984302], [4.238891, 4.239068, 7.992481], [4.238891, 4.239068, 15.984742], [5.651492, 5.651653, 1.998065], [5.651492, 5.651653, 9.990326], [5.651492, 5.651653, 17.982587], [2.826508, 2.825653, 1.998065], [2.826508, 2.825653, 9.990326], [2.826508, 2.825653, 17.982587], [1.413109, 1.412932, 3.99635], [1.413109, 1.412932, 11.988611], [1.413109, 1.412932, 19.980872], [4.239109, 1.413068, 3.99591], [4.239109, 1.413068, 11.988171], [4.239109, 1.413068, 19.980432], [1.412891, 4.238932, 3.99635], [1.412891, 4.238932, 11.988611], [1.412891, 4.238932, 19.980872], [4.238891, 4.239068, 3.99591], [4.238891, 4.239068, 11.988171], [4.238891, 4.239068, 19.980432], [0.000508, 0.000347, 5.994196], [0.000508, 0.000347, 13.986457], [2.825492, 2.826347, 5.994196], [2.825492, 2.826347, 13.986457], [2.825492, 2.826347, 21.978718], [-0.0, -0.0, 0.0], [-0.0, -0.0, 7.992261], [-0.0, -0.0, 15.984522], [2.826, 2.826, 7.992261], [2.826, 2.826, 15.984522], [-0.0, -0.0, 3.99613], [-0.0, -0.0, 11.988391], [-0.0, -0.0, 19.980652], [2.826, 2.826, 3.99613], [2.826, 2.826, 11.988391], [2.826, 2.826, 19.980652], [2.825328, 5.651693, 1.998065], [2.825328, 5.651693, 9.990326], [2.825328, 5.651693, 17.982587], [0.000672, 2.825693, 1.998065], [0.000672, 2.825693, 9.990326], [0.000672, 2.825693, 17.982587], [2.826672, 0.000307, 5.994196], [2.826672, 0.000307, 13.986457], [5.651328, 2.826307, 5.994196], [5.651328, 2.826307, 13.986457], [5.651328, 2.826307, 21.978718], [1.412213, 1.413779, 23.805118], [1.412213, 1.413779, 31.569761], [1.412213, 1.413779, 39.334404], [4.238213, 1.412221, 24.034638], [4.238213, 1.412221, 31.799281], [4.238213, 1.412221, 39.563924], [4.238213, 1.412221, 0.11476], [1.413787, 4.239779, 23.805118], [1.413787, 4.239779, 31.569761], [1.413787, 4.239779, 39.334404], [4.239787, 4.238221, 24.034638], [4.239787, 4.238221, 31.799281], [4.239787, 4.238221, 39.563924], [4.239787, 4.238221, 0.11476], [0.149241, 5.651984, 25.861039], [0.149241, 5.651984, 33.625682], [0.149241, 5.651984, 41.390325], [2.676759, 2.825984, 25.861039], [2.676759, 2.825984, 33.625682], [2.676759, 2.825984, 41.390325], [1.412213, 1.413779, 27.91696], [1.412213, 1.413779, 35.681603], [1.412213, 1.413779, 43.446246], [4.238213, 1.412221, 27.687439], [4.238213, 1.412221, 35.452082], [4.238213, 1.412221, 43.216725], [1.413787, 4.239779, 27.91696], [1.413787, 4.239779, 35.681603], [1.413787, 4.239779, 43.446246], [4.239787, 4.238221, 27.687439], [4.239787, 4.238221, 35.452082], [4.239787, 4.238221, 43.216725], [5.502759, 1.6e-05, 21.978717], [5.502759, 1.6e-05, 29.74336], [5.502759, 1.6e-05, 37.508003], [5.502759, 1.6e-05, 45.272646], [2.975241, 2.826016, 29.74336], [2.975241, 2.826016, 37.508003], [2.975241, 2.826016, 45.272646], [-0.0, -0.0, 23.919878], [-0.0, -0.0, 31.684521], [-0.0, -0.0, 39.449164], [2.826, 2.826, 23.919878], [2.826, 2.826, 31.684521], [2.826, 2.826, 39.449164], [2.826, 2.826, -0.0], [-0.0, -0.0, 27.8022], [-0.0, -0.0, 35.566843], [-0.0, -0.0, 43.331486], [2.826, 2.826, 27.8022], [2.826, 2.826, 35.566843], [2.826, 2.826, 43.331486], [2.847763, 0.00017, 25.861039], [2.847763, 0.00017, 33.625682], [2.847763, 0.00017, 41.390325], [5.630237, 2.82617, 25.861039], [5.630237, 2.82617, 33.625682], [5.630237, 2.82617, 41.390325], [2.804237, 5.65183, 21.978717], [2.804237, 5.65183, 29.74336], [2.804237, 5.65183, 37.508003], [2.804237, 5.65183, 45.272646], [0.021763, 2.82583, 29.74336], [0.021763, 2.82583, 37.508003], [0.021763, 2.82583, 45.272646]]}, "structure_after_relaxing_A": {"symbols": ["O", "O", "O", "O", "O", "O", "O", "O", "O", "O", "O", "O", "O", "O", "O", "O", "O", "O", "O", "O", "O", "O", "O", "O", "O", "O", "O", "O", "O", "O", "O", "O", "O", "Nb", "Nb", "Nb", "Nb", "Nb", "Nb", "Nb", "Nb", "Nb", "Nb", "Nb", "K", "K", "K", "K", "K", "K", "K", "K", "K", "K", "K", "O", "O", "O", "O", "O", "O", "O", "O", "O", "O", "O", "O", "O", "O", "O", "O", "O", "O", "O", "O", "O", "O", "O", "O", "O", "O", "O", "O", "O", "O", "O", "O", "O", "O", "O", "O", "O", "O", "O", "Ti", "Ti", "Ti", "Ti", "Ti", "Ti", "Ti", "Ti", "Ti", "Ti", "Ti", "Ti", "Ti", "Pb", "Pb", "Pb", "Pb", "Pb", "Pb", "Pb", "Pb", "Pb", "Pb", "Pb", "Pb", "Pb"], "cell": [[5.652, 0.0, 0.0], [0.0, 5.652, 0.0], [0.0, 0.0, 47.213808]], "positions": [[1.358109, 1.421065, 47.211292], [1.413109, 1.412932, 7.992041], [1.448401, 1.411576, 15.980731], [4.239109, 1.413068, 7.992481], [4.27697, 1.414317, 15.979356], [1.358831, 4.23053, 47.213568], [1.412891, 4.238932, 7.992041], [1.448738, 4.242226, 15.980535], [4.238891, 4.239068, 7.992481], [4.2769, 4.239106, 15.979617], [5.649069, 5.65292, 2.020335], [5.651492, 5.651653, 9.990326], [5.64926, 5.652476, 17.976111], [2.837133, 2.825419, 2.020802], [2.826508, 2.825653, 9.990326], [2.826469, 2.827002, 17.967994], [1.4448, 1.409602, 4.007135], [1.413109, 1.412932, 11.988611], [1.379562, 1.416558, 19.965176], [4.277719, 1.409219, 4.014684], [4.239109, 1.413068, 11.988171], [4.196233, 1.404903, 19.963292], [1.445477, 4.241927, 4.006747], [1.412891, 4.238932, 11.988611], [1.377769, 4.236514, 19.965135], [4.27829, 4.241698, 4.014556], [4.238891, 4.239068, 11.988171], [4.19378, 4.251796, 19.964088], [0.0161, -0.000199, 6.003582], [0.000508, 0.000347, 13.986457], [2.837976, 2.825621, 6.005442], [2.825492, 2.826347, 13.986457], [2.812854, 2.827906, 21.932526], [0.120678, -0.002166, 0.089085], [0.0, 0.0, 7.992261], [-0.113539, -0.000729, 15.974788], [2.826, 2.826, 7.992261], [2.710791, 2.825388, 15.984481], [-0.117913, 0.000377, 4.042334], [0.0, 0.0, 11.988391], [0.13581, 0.000374, 19.959247], [2.705982, 2.826121, 3.978192], [2.826, 2.826, 11.988391], [2.942224, 2.826091, 19.976891], [2.831894, 5.651067, 2.01094], [2.825328, 5.651693, 9.990326], [2.832456, 5.652604, 17.96509], [-0.002301, 2.824339, 2.011878], [0.000672, 2.825693, 9.990326], [-0.003068, 2.826371, 17.96745], [2.798118, 0.000606, 6.012301], [2.826672, 0.000307, 13.986457], [5.627676, 2.826221, 6.012723], [5.651328, 2.826307, 13.986457], [5.719232, 2.826613, 21.993153], [1.362494, 1.404617, 23.917947], [1.412213, 1.413779, 31.569761], [1.332448, 1.417596, 39.370359], [4.139915, 1.395683, 23.91182], [4.238213, 1.412221, 31.799281], [4.163375, 1.405627, 39.511561], [4.173687, 1.413164, 0.001885], [1.366654, 4.256659, 23.913312], [1.413787, 4.239779, 31.569761], [1.33546, 4.23903, 39.369809], [4.142277, 4.256128, 23.91141], [4.239787, 4.238221, 31.799281], [4.165933, 4.245169, 39.513826], [4.173466, 4.239627, 0.002326], [-0.093722, 5.65506, 25.852132], [0.149241, 5.651984, 33.625682], [-0.077693, 5.655544, 41.391861], [2.690766, 2.831054, 25.852002], [2.676759, 2.825984, 33.625682], [2.660893, 2.826355, 41.398687], [1.325863, 1.426621, 27.844058], [1.412213, 1.413779, 35.681603], [1.31676, 1.427224, 43.358709], [4.158343, 1.399484, 27.763736], [4.238213, 1.412221, 35.452082], [4.148521, 1.399181, 43.319811], [1.334585, 4.237117, 27.848438], [1.413787, 4.239779, 35.681603], [1.318199, 4.225409, 43.356971], [4.163929, 4.248417, 27.765273], [4.239787, 4.238221, 35.452082], [4.148329, 4.253248, 43.317452], [5.529018, 0.001561, 21.935376], [5.481761, 0.003594, 29.743017], [5.502759, 1.6e-05, 37.508003], [5.516104, -0.000598, 45.275398], [2.834056, 2.825378, 29.741124], [2.975241, 2.826016, 37.508003], [2.717994, 2.828683, 45.285854], [0.195651, -0.000276, 23.914193], [0.0, 0.0, 31.684521], [0.119217, -0.002361, 39.430206], [2.958816, 2.823282, 23.909902], [2.826, 2.826, 31.684521], [2.976576, 2.823478, 39.457726], [2.988099, 2.82382, 0.08057], [0.148693, -2.6e-05, 27.80574], [0.0, 0.0, 35.566843], [0.157929, -0.002883, 43.321259], [3.000548, 2.825026, 27.798814], [2.826, 2.826, 35.566843], [2.983659, 2.823828, 43.358088], [3.113494, -0.008478, 25.859019], [2.847763, 0.00017, 33.625682], [3.104933, -0.006824, 41.391153], [5.934975, 2.818551, 25.838444], [5.630237, 2.82617, 33.625682], [5.921798, 2.817147, 41.395983], [3.077161, 5.647498, 22.12427], [2.994384, 5.650319, 29.74154], [2.804237, 5.65183, 37.508003], [3.082579, 5.645795, 45.276259], [0.223182, 2.823733, 29.751913], [0.021763, 2.82583, 37.508003], [0.286645, 2.82053, 45.269354]]}}, "run_times": ["r²SCAN relaxation of a strained layer in the DFT code, 4 runs (20 atoms): 16 to 40 s each on 16 vCPUs (AMD EPYC, Intel Xeon).", "r²SCAN bands and permittivity of a strained layer in the DFT code, 2 runs (20 atoms): 57 to 78 s each on 16 vCPUs (AMD EPYC, Intel Xeon).", "r²SCAN, HSE06, dielectric-dependent hybrid and spin–orbit levels of a strained layer in the DFT code, 2 runs (20 atoms): 92 to 101 s each on 16 vCPUs (AMD EPYC).", "r²SCAN relaxation of the superlattice (120 atoms): 377 s on 16 vCPUs (AMD EPYC)."]}